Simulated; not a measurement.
{"formula": "In4SnS4", "space_group": "Pa-3", "property": "effective masses", "method": {"name": "r²SCAN+rVV10 without spin–orbit coupling or phonons, as the bare bands' conductivity masses, averaged over each edge's carriers at 300 K", "program": "The DFT code and BoltzTraP2 26.3.1", "known_error": "In our tests against HSE06 with spin–orbit coupling, r²SCAN's mean masses were 8% off for the electrons of 12 semiconductors and 13% off for the holes of nine, which were mostly too light."}, "notes": ["The distance to the next band is the least at one k-point, among the states within 0.1 eV of the edge.", "Spin–orbit coupling on its heavy atoms can change the masses markedly.", "Spin–orbit coupling splits a degenerate valence top, and in our tests on nine cubic crystals made the holes' density-of-states mass 1.8 times lighter.", "The remaining notes are on the crystal's structure and ground state.", "The gap in r²SCAN+rVV10 is typically 20 to 30% too narrow, by our tests."], "values": {"electron_mass_mₑ": 0.2, "electron_density_of_states_mass_mₑ": 0.19, "effective_density_of_conduction_states_at_300_K_per_cm3": 2.1e+18, "conduction_bottom_at": "Γ", "distance_to_the_next_conduction_band_eV": 0.68, "hole_mass_mₑ": 1.7, "hole_density_of_states_mass_mₑ": 3.4, "effective_density_of_valence_states_at_300_K_per_cm3": 1.5e+20, "valence_top_at": "Γ", "distance_to_the_next_valence_band_eV": 0.0}, "structure": {"cell": {"a": 12.416}, "sites": [["In", "8c", 0.2287, 0.2287, 0.2287], ["In", "24d", 0.0267, 0.5676, 0.7304], ["Sn", "8c", 0.0995, 0.0995, 0.0995], ["S", "8c", 0.4248, 0.4248, 0.4248], ["S", "24d", 0.073, 0.741, 0.176]], "relaxed_in": "r²SCAN+rVV10", "starting_structure": "a calculated one from the Materials Project"}, "ground_state": {"method": "r²SCAN+rVV10", "program": "dft", "energy_above_hull_meV_per_atom": 0, "magnetic_order": "none"}, "notes_on_the_results": {"notes": ["Three bands meet at the valence top, to within 5 meV."]}, "run_times": {"this_property": ["r²SCAN+rVV10 single point with band energies, 6 runs (72 atoms, 2×2×2 k-mesh): from 25 s (bands at 6 k-points) to 14 min (bands at 320 k-points) on 16 vCPUs, summing to 33 min.", "BoltzTraP2, band interpolation and Boltzmann transport (72 atoms, 17 bands, 256 irreducible k-points): 5 s on 4 vCPUs (AMD EPYC).", "Together these used 8.9 vCPU-hours."]}}